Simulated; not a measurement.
{"material": "amorphous SiO₂/largely crystalline HfO₂ with an oxide layer of 75% Y and 25% Eu", "family": "dipole layers between amorphous silica and largely crystalline hafnia", "design": {"dopant": "Y", "codopant": "Eu", "share": 25}, "added_cations_1e14_per_cm2": {"Eu": 1.81, "Y": 5.44}, "method": "Learned potentials made this structure. NEP89 quenched the two films, and PET-MAD relaxed them, and then, with every mass set to 25 u, melted the middle of the stack at 5000 K, held it at 3200 K for 4.5 ps, cooled it to 1400 K in 9 ps and then to 100 K, and relaxed it. r²SCAN in VASP at 420 eV (PAW, Γ point, dipole correction) then relaxed it for up to 12 steps, towards 0.12 eV/Å. Atoms tagged 0 stayed where the potentials put them, and those tagged 2 moved as one body. A threshold shift is the vacuum step of a blank, which is the same stack with a layer of HfO₂, less this stack's. The learned potential is poor for open 4f shells, so it melted Y in place of Eu, and only the DFT relaxation tells the two apart. There Eu is trivalent, with its 4f electrons held in the core, so their levels are left out of the gap. Our DFT code has no PAW file of Eu, Gd or Yb with 4f in the core, so VASP calculated these cells. The undoped ones are our DFT code's.", "check_against_measurements": "This method missed its check: for six elements, differences between mean shifts were 0.32 V off, where 0.25 was allowed and predicting no change gives 0.44. That supports a large change's direction, and not its size. The other quantities are unchecked. No measured shift was compared for Eu. Measured with Y alone, in other stacks: −0.14 V for 0.1 nm of its oxide, and −0.22 V for 0.7 nm (Zheng et al., IEEE Transactions on Electron Devices, 2022).", "limits": "There is no silicon channel, gate metal or fixed charge, and the layer was put at the interface by hand. The potentials have no explicit long-range electrostatics. PET-MAD's energies favour large dipoles more than r²SCAN's do, so it probably exaggerates differences between layers. The slab's free faces can set its gap. The melt's height is fixed by an assumed volume for each oxide, which the added thickness mostly repeats.", "note": "This is one small glass. Its step scatters from glass to glass by 0.6 to 1.2 V, depending on the layer, so only the mean of many is a prediction. A state's shares are of its weight inside VASP's PAW spheres, and another division would give other shares.", "zero_of_the_shifts": "The blank only adds HfO₂ to HfO₂, which should shift nothing, yet its vacuum step lies 0.26 ± 0.05 V from that of the stack with no layer, for an unknown cause. So the zero of these shifts is unsure by about that much, and those from the blank were mostly more negative than the measured ones.", "threshold_shift_of_all_cells_V": {"mean": -0.601, "standard_error": 0.073, "cells": 128, "mean_from_the_stack_with_no_layer": -0.336}, "r2SCAN": {"vacuum_step_hafnia_less_silica_eV": -1.255, "slab_gap_eV": 4.433, "highest_filled_state_shares": {"O": 0.91, "Si": 0.0, "Hf": 0.08, "Eu": 0.0, "Y": 0.01}, "lowest_empty_state_shares": {"O": 0.15, "Si": 0.0, "Hf": 0.84, "Eu": 0.0, "Y": 0.01}, "threshold_shift_V": 0.279, "largest_force_left_eV_per_angstrom": 0.095, "dopants": {"Eu": {"effective_coordination_number": 5.49, "oxygen_bond_angstrom": 2.273, "share_of_its_oxygens_on_Si": 0.27, "share_of_its_oxygens_on_Hf": 0.91}, "Y": {"effective_coordination_number": 5.13, "oxygen_bond_angstrom": 2.258, "share_of_its_oxygens_on_Si": 0.52, "share_of_its_oxygens_on_Hf": 0.67}}, "Si_O_Si_bridges": 40, "oxygens_on_one_Si": 16, "O_O_bonds": 0}, "structure_from_the_learned_potentials": {"cell_angstrom": [10.5, 10.5, 29.0], "elements": "O O O O O O Si O Si Si Si O O O O O Si Si Si O O O O O O Si Si Si O O O Si O O O O Si O O O O Si O O O O Si Si O O Si Si O O Si O O O O O Si Si Si Si O O O Si O O O Si O O Hf O O Hf O Hf O O O Hf O Hf O O O O Hf O Hf Hf Hf Hf O O O O O O Hf O O O Hf O Hf O O O O Hf O O Hf Hf O O O Hf O O Hf O Hf O O O Hf Hf O O O Hf Hf O O O O Hf O O O O O O Eu O O O Y Y O Y Y O O O Y O Y Eu", "tags": "10111001101101000101001001100010000101111001000010001111001111100101010121112212222122111221211121121122211112112222121221122112211122122111222111111111111111111111", "positions_angstrom": [[8.046, 2.798, 9.612], [5.072, 6.774, 6.366], [6.969, 5.547, 9.706], [2.097, 6.683, 13.524], [0.842, 8.695, 12.218], [7.881, 7.636, 6.029], [1.552, 8.604, 6.372], [7.132, 10.203, 12.295], [3.197, 5.813, 9.564], [4.148, 9.952, 6.204], [7.574, 9.472, 10.953], [4.554, 6.766, 9.954], [2.979, 3.093, 6.273], [5.417, 2.278, 12.199], [3.766, 5.393, 8.096], [9.77, 1.144, 8.461], [4.413, 2.364, 6.505], [8.208, 9.829, 16.651], [8.202, 1.289, 8.865], [3.18, 4.46, 10.451], [1.189, 4.68, 7.855], [5.832, 3.13, 6.197], [4.193, 0.19, 12.995], [2.469, 7.542, 7.236], [9.342, 5.638, 5.308], [2.844, 5.406, 14.156], [4.135, 1.297, 11.762], [9.357, 4.074, 5.755], [6.7, 7.83, 8.221], [0.802, 9.751, 7.235], [1.59, 6.338, 9.575], [0.252, 5.694, 8.716], [4.373, 0.968, 5.657], [9.897, 6.681, 7.716], [2.63, 5.498, 5.773], [6.741, 6.286, 14.311], [3.447, 0.871, 8.658], [9.093, 8.936, 11.027], [0.706, 9.912, 9.857], [8.05, 4.227, 11.69], [0.933, 3.964, 11.98], [7.42, 2.819, 6.477], [1.883, 1.278, 8.475], [2.789, 2.196, 11.865], [0.444, 3.66, 5.667], [4.423, 2.023, 8.093], [1.805, 4.212, 6.398], [0.62, 0.262, 8.474], [7.934, 0.63, 15.696], [3.784, 10.035, 7.797], [9.432, 7.019, 6.176], [6.34, 7.835, 6.643], [4.781, 8.288, 15.124], [9.632, 4.988, 9.661], [6.183, 7.035, 9.609], [5.818, 6.454, 16.767], [8.34, 2.939, 5.069], [7.462, 1.465, 7.41], [9.64, 8.909, 16.59], [3.982, 0.683, 10.232], [2.492, 3.779, 11.765], [1.012, 7.92, 13.64], [5.465, 6.783, 15.206], [3.541, 6.37, 6.821], [8.438, 3.956, 7.153], [7.558, 0.086, 9.703], [2.795, 9.296, 5.499], [8.147, 4.407, 10.056], [5.598, 9.187, 6.079], [6.66, 8.129, 10.703], [0.24, 7.899, 5.632], [10.476, 9.748, 11.319], [7.689, 3.151, 21.913], [7.442, 2.937, 14.161], [10.096, 8.333, 18.732], [1.075, 8.337, 20.114], [7.688, 10.152, 21.914], [3.85, 1.397, 22.41], [0.97, 3.273, 17.926], [1.185, 6.646, 23.506], [7.732, 1.399, 23.87], [10.217, 6.648, 22.112], [10.216, 3.148, 22.114], [5.207, 1.687, 17.482], [2.48, 4.897, 23.882], [1.185, 3.146, 23.506], [1.065, 1.57, 20.009], [10.168, 1.481, 16.673], [6.188, 1.933, 19.362], [7.732, 4.899, 23.869], [6.44, 3.146, 23.5], [8.734, 1.449, 20.3], [9.102, 4.897, 22.398], [8.445, 2.834, 16.021], [1.151, 2.864, 15.849], [7.531, 3.231, 19.845], [0.039, 1.397, 23.926], [8.838, 3.08, 18.3], [8.814, 8.342, 20.27], [5.293, 1.396, 23.931], [2.178, 1.263, 15.344], [3.577, 8.584, 20.178], [1.186, 10.146, 23.506], [0.038, 4.898, 23.928], [2.439, 6.65, 21.924], [1.142, 4.831, 19.864], [10.113, 4.937, 18.444], [8.95, 4.933, 20.207], [3.645, 10.035, 14.917], [10.215, 10.146, 22.115], [7.182, 8.644, 16.36], [5.013, 0.869, 15.576], [4.963, 10.147, 22.118], [6.439, 6.646, 23.499], [2.48, 1.4, 23.883], [5.292, 8.396, 23.931], [2.246, 6.615, 19.751], [9.102, 1.397, 22.398], [6.239, 8.082, 19.41], [2.437, 3.151, 21.923], [7.69, 6.651, 21.913], [2.411, 3.129, 19.708], [3.643, 4.825, 20.204], [2.48, 8.399, 23.88], [3.852, 8.396, 22.409], [8.716, 6.706, 18.179], [7.5, 6.682, 19.808], [5.292, 4.896, 23.931], [7.732, 8.398, 23.868], [3.527, 1.29, 20.258], [2.305, 10.131, 19.907], [10.062, 1.43, 18.738], [0.038, 8.396, 23.928], [4.963, 3.147, 22.118], [6.453, 4.949, 19.473], [6.439, 10.146, 23.5], [9.103, 8.397, 22.398], [3.067, 9.68, 16.897], [8.473, 10.335, 18.221], [5.491, 10.361, 18.154], [4.964, 6.646, 22.117], [3.85, 4.896, 22.41], [2.437, 10.153, 21.924], [3.494, 6.649, 18.217], [10.178, 0.71, 11.952], [3.718, 2.972, 18.021], [3.438, 4.477, 12.938], [1.823, 9.056, 14.532], [0.972, 10.127, 16.246], [0.704, 6.698, 18.215], [1.999, 4.534, 15.201], [10.17, 7.407, 14.355], [4.829, 8.385, 17.658], [8.599, 6.853, 15.751], [9.284, 4.712, 16.413], [6.444, 0.905, 13.842], [9.765, 2.753, 12.476], [10.096, 2.864, 14.593], [4.278, 5.718, 14.856], [0.696, 10.133, 18.451], [6.9, 10.246, 19.803], [6.523, 3.047, 16.836], [6.254, 4.268, 12.974], [4.79, 4.949, 18.091]]}, "structure_after_r2SCAN": {"cell_angstrom": [10.5, 10.5, 29.0], "elements": "O O O O O O Si O Si Si Si O O O O O Si Si Si O O O O O O Si Si Si O O O Si O O O O Si O O O O Si O O O O Si Si O O Si Si O O Si O O O O O Si Si Si Si O O O Si O O O Si O O Hf O O Hf O Hf O O O Hf O Hf O O O O Hf O Hf Hf Hf Hf O O O O O O Hf O O O Hf O Hf O O O O Hf O O Hf Hf O O O Hf O O Hf O Hf O O O Hf Hf O O O Hf Hf O O O O Hf O O O O O O Eu O O O Y Y O Y Y O O O Y O Y Eu", "tags": "10111001101101000101001001100010000101111001000010001111001111100101010121112212222122111221211121121122211112112222121221122112211122122111222111111111111111111111", "positions_angstrom": [[8.062, 2.796, 9.616], [5.072, 6.774, 6.366], [6.929, 5.548, 9.653], [2.065, 6.636, 13.364], [0.817, 8.612, 12.061], [7.881, 7.636, 6.029], [1.552, 8.604, 6.372], [7.118, 10.2, 12.269], [3.188, 5.833, 9.557], [4.148, 9.952, 6.204], [7.545, 9.471, 10.927], [4.534, 6.789, 9.943], [2.979, 3.093, 6.273], [5.342, 2.331, 12.067], [3.766, 5.393, 8.096], [9.77, 1.144, 8.461], [4.413, 2.364, 6.505], [8.033, 9.931, 16.418], [8.202, 1.289, 8.865], [3.193, 4.483, 10.438], [1.189, 4.68, 7.855], [5.832, 3.13, 6.197], [4.15, 0.219, 12.885], [2.469, 7.542, 7.236], [9.342, 5.638, 5.308], [2.793, 5.397, 14.078], [4.087, 1.32, 11.671], [9.357, 4.074, 5.755], [6.7, 7.83, 8.221], [0.802, 9.751, 7.235], [1.583, 6.345, 9.565], [0.252, 5.694, 8.716], [4.373, 0.968, 5.657], [9.897, 6.681, 7.716], [2.63, 5.498, 5.773], [6.629, 6.393, 14.079], [3.447, 0.871, 8.658], [9.059, 8.926, 10.952], [0.706, 9.901, 9.829], [8.001, 4.278, 11.639], [0.878, 3.972, 11.852], [7.42, 2.819, 6.477], [1.883, 1.278, 8.475], [2.714, 2.177, 11.715], [0.444, 3.66, 5.667], [4.423, 2.023, 8.093], [1.805, 4.212, 6.398], [0.62, 0.262, 8.474], [7.841, 0.746, 15.468], [3.784, 10.035, 7.797], [9.432, 7.019, 6.176], [6.34, 7.835, 6.643], [4.637, 8.35, 14.922], [9.613, 4.99, 9.635], [6.158, 7.045, 9.597], [5.79, 6.581, 16.56], [8.34, 2.939, 5.069], [7.462, 1.465, 7.41], [9.43, 8.971, 16.354], [3.99, 0.633, 10.189], [2.439, 3.762, 11.69], [0.998, 7.876, 13.487], [5.379, 6.885, 15.012], [3.541, 6.37, 6.821], [8.438, 3.956, 7.153], [7.533, 0.092, 9.686], [2.795, 9.296, 5.499], [8.121, 4.431, 10.014], [5.598, 9.187, 6.079], [6.626, 8.131, 10.696], [0.24, 7.899, 5.632], [10.446, 9.72, 11.26], [7.544, 3.256, 21.59], [7.3, 3.025, 14.024], [9.96, 8.414, 18.466], [0.947, 8.433, 19.813], [7.543, 10.257, 21.59], [3.705, 1.503, 22.087], [0.806, 3.357, 17.703], [1.04, 6.752, 23.182], [7.588, 1.505, 23.547], [10.072, 6.754, 21.788], [10.071, 3.253, 21.79], [5.04, 1.766, 17.287], [2.335, 5.002, 23.558], [1.04, 3.252, 23.182], [0.924, 1.648, 19.732], [10.045, 1.592, 16.427], [6.023, 2.035, 19.13], [7.587, 5.004, 23.545], [6.295, 3.251, 23.177], [8.589, 1.568, 20.01], [8.957, 5.003, 22.074], [8.33, 2.938, 15.821], [1.043, 2.918, 15.658], [7.378, 3.337, 19.54], [-0.106, 1.502, 23.603], [8.692, 3.166, 18.016], [8.678, 8.432, 19.976], [5.148, 1.501, 23.608], [2.055, 1.346, 15.089], [3.437, 8.678, 19.865], [1.041, 10.251, 23.183], [-0.107, 5.003, 23.604], [2.294, 6.756, 21.601], [0.991, 4.944, 19.584], [9.976, 5.037, 18.175], [8.808, 5.025, 19.908], [3.549, 10.095, 14.764], [10.07, 10.252, 21.791], [6.977, 8.785, 16.109], [4.896, 0.943, 15.407], [4.818, 10.252, 21.795], [6.294, 6.751, 23.176], [2.335, 1.505, 23.559], [5.147, 8.501, 23.608], [2.102, 6.709, 19.444], [8.958, 1.502, 22.075], [6.116, 8.182, 19.165], [2.292, 3.257, 21.599], [7.545, 6.756, 21.59], [2.24, 3.225, 19.419], [3.482, 4.912, 19.889], [2.335, 8.504, 23.556], [3.707, 8.502, 22.085], [8.592, 6.798, 17.907], [7.362, 6.773, 19.515], [5.147, 5.002, 23.608], [7.587, 8.504, 23.544], [3.38, 1.386, 19.943], [2.169, 10.229, 19.581], [9.918, 1.515, 18.48], [-0.107, 8.501, 23.604], [4.818, 3.252, 21.795], [6.321, 5.054, 19.204], [6.294, 10.251, 23.177], [8.958, 8.502, 22.074], [2.911, 9.801, 16.727], [8.318, 10.462, 17.961], [5.333, 10.446, 17.926], [4.819, 6.751, 21.793], [3.705, 5.002, 22.086], [2.292, 10.258, 21.6], [3.331, 6.736, 17.905], [10.159, 0.666, 11.933], [3.502, 3.012, 17.722], [3.359, 4.386, 12.92], [1.818, 9.041, 14.321], [0.782, 10.172, 15.933], [0.566, 6.789, 17.933], [1.932, 4.612, 15.166], [10.145, 7.426, 14.215], [4.687, 8.465, 17.475], [8.465, 6.94, 15.523], [9.133, 4.819, 16.166], [6.347, 0.976, 13.721], [9.706, 2.756, 12.309], [9.997, 2.985, 14.398], [4.232, 5.739, 14.75], [0.518, 10.222, 18.185], [6.752, 10.351, 19.539], [6.365, 3.125, 16.645], [6.149, 4.34, 12.841], [4.657, 4.999, 17.749]]}, "run_times": ["melt and quench of 2 cells with the learned potential PET-MAD, 64 runs (164 atoms): 2,312 to 5,777 s each on 4 vCPUs (AMD EPYC, Intel Xeon).", "r²SCAN relaxation in VASP, 128 runs (164 atoms): 1,114 to 4,416 s each on 16 vCPUs (AMD EPYC, Intel Xeon).", "HSE06 single point in VASP, 4 runs (164 atoms): 1,417 to 2,151 s each on 16 vCPUs (AMD EPYC)."]}